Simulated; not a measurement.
{"formula": "C7H13FeNO9", "space_group": "P-1", "property": "orbital make-up of the electronic states", "method": {"name": "r²SCAN+U+rVV10 (U = 2.5 eV on Fe), with Löwdin's projections of the states", "program": "our DFT code", "known_error": "In our tests on eleven compounds of Cr to Ni, VASP's U, which acts on other orbitals than our DFT code's, gave the d states 1 to 9 points more of the valence edge, in one made the lowest empty state another band's, and moved the d states' centre up by up to 0.4 eV and the anion's p down by up to 0.6 in the five where those were compared, while another choice of orbitals often changes a share by 10 to 60% of itself."}, "notes": ["Our DFT code projects the states on free atoms' orbitals, made orthogonal by Löwdin's method, and our own script averages over energy, so counts and shares are approximate.", "A shell's centre is the mean energy of the middle 80% of its filled states, over all its element's atoms, and its marks are the means around their 10% and 90% points. Its count includes its share of the bonds, so a formally empty shell has one too.", "What a shell has below the lowest energy that is counted, as in the 2s bands of N, O and F, is left out, so its count can be short.", "Energies are from the valence-band top, and states are counted down to −12 eV. A shell may have gaps between its marks, so its centre is a mean and needn't be a level. Weight in a distant band can pull a mark far out, and the centre too.", "The U lowers the filled states of the shell that it acts on and raises the empty ones, so these figures depend on its size.", "The shares of the highest filled and the lowest empty state are means over any states that are degenerate with them. Those within 0.3 eV can differ, since a flatter band nearby can outweigh that state.", "The rest of the states lies in shells that aren't named, such as most elements' outer s, or in no orbital, as between the atoms. Most metals' empty p shells aren't projected on, so their neighbours' counts and shares take in part of that weight.", "The remaining notes are on the crystal's structure and ground state.", "In our tests on oxides, the gap in r²SCAN with a U missed measured ones by 0.5 eV on average, and was about as often too wide as too narrow.", "r²SCAN+U+rVV10 can choose the wrong magnetic order, or give one to a crystal that really has none."], "caution": "The crystal's structure or ground state is in some doubt; see the notes after the results.", "structure": {"cell": {"a": 6.989, "b": 9.016, "c": 8.962, "alpha": 89.27, "beta": 99.72, "gamma": 107.84}, "sites": [["N", "2i", 0.1031, 0.2483, 0.9666], ["H", "2i", 0.01, 0.5459, 0.3334], ["H", "2i", -0.0702, 0.1417, 0.302], ["H", "2i", 0.0677, 0.772, 0.5518], ["H", "2i", 0.2276, 0.672, 0.8381], ["H", "2i", 0.202, 0.1466, 0.4963], ["H", "2i", 0.3548, 0.566, 0.4464], ["H", "2i", 0.3479, 0.049, 0.8759], ["H", "2i", 0.2854, 0.336, 0.1722], ["H", "2i", 0.304, 0.8889, 0.9539], ["H", "2i", 0.3845, 0.4927, 0.6058], ["H", "2i", 0.4224, 0.7387, 0.6338], ["H", "2i", 0.3807, 0.2141, 0.6349], ["H", "2i", 0.4024, 0.1233, 0.265], ["Fe", "1a", 0, 0, 0], ["Fe", "1f", 0.5, 0, 0.5], ["C", "2i", 0.0186, 0.2817, 0.8287], ["C", "2i", 0.0599, 0.4322, 0.7784], ["C", "2i", 0.1337, 0.8539, 0.2635], ["C", "2i", 0.1912, 0.5534, 0.875], ["C", "2i", 0.2255, 0.3654, 0.0599], ["C", "2i", 0.273, 0.5209, 0.0196], ["C", "2i", 0.4048, 0.6503, 0.1311], ["O", "2i", 0.021, 0.2175, 0.3794], ["O", "2i", 0.1582, -0.0115, 0.2099], ["O", "2i", 0.2366, 0.9573, 0.8954], ["O", "2i", 0.2326, 0.8281, 0.3853], ["O", "2i", 0.3052, 0.1192, 0.5712], ["O", "2i", 0.3264, 0.5657, 0.5487], ["O", "2i", 0.433, 0.7878, 0.0892], ["O", "2i", 0.4579, 0.8462, 0.6787], ["O", "2i", 0.4772, 0.6137, 0.2602]], "relaxed_in": "r²SCAN+U+rVV10 (U = 2.5 eV on Fe)", "starting_structure": "a measured one from the Crystallography Open Database"}, "values": {"filled_shells": {"N 2p": {"electrons_per_atom": 3.3, "centre_eV": -5.5, "lower_mark_eV": -9.3, "upper_mark_eV": -2.8}, "H 1s": {"electrons_per_atom": 0.4, "centre_eV": -8.03, "lower_mark_eV": -9.9, "upper_mark_eV": -5.0}, "Fe 3d": {"electrons_per_atom": 6.1, "centre_eV": -3.33, "lower_mark_eV": -6.2, "upper_mark_eV": -0.3}, "C 2p": {"electrons_per_atom": 2.2, "centre_eV": -6.27, "lower_mark_eV": -9.7, "upper_mark_eV": -2.8}, "O 2p": {"electrons_per_atom": 4.9, "centre_eV": -5.16, "lower_mark_eV": -9.1, "upper_mark_eV": -2.5}}, "shares_within_0.3_eV_of_the_valence_band_top_percent": {"Fe 3d": 90, "C 2p": 5, "O 2p": 3, "the rest": 1}, "shares_within_0.3_eV_of_the_conduction_band_bottom_percent": {"C 2p": 66, "O 2p": 19, "N 2p": 10, "Fe 3d": 2, "H 1s": 1, "the rest": 3}, "shares_of_the_highest_filled_state_percent": {"Fe 3d": 92, "O 2p": 4, "C 2p": 3, "the rest": 1}, "shares_of_the_lowest_empty_state_percent": {"C 2p": 66, "O 2p": 18, "N 2p": 10, "H 1s": 2, "the rest": 4}}, "ground_state": {"method": "r²SCAN+U+rVV10", "program": "our DFT code", "energy_above_hull_meV_per_atom": 100, "magnetic_order": "ferrimagnetic", "kind_of_order_is_decided_in_this_method": false}, "notes_on_the_results": {"notes": ["The remaining notes are on the crystal's structure and ground state.", "Its volume ends 7% smaller and its cell's c ends 8% shorter than in the measured structure from which it began. The calculation leaves out thermal and zero-point expansion.", "The magnetic order is undecided, since the lowest states are too close to rank with confidence. Its opposed Fe moments are equal, as in an antiferromagnet, and it counts as ferrimagnetic only because no symmetry relates their sites.", "The electrons with a U may settle in several states, and this is the lowest that a search found in this cell."]}, "run_times": {"this_property": ["Our DFT code, r²SCAN+U+rVV10 single point with density of states (62 atoms, 36 k-points, 441-point k-mesh for the density of states, spin-polarised): 5.7 min on 16 vCPUs (AMD EPYC)."]}}